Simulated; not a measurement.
{"formula": "FeRhSi", "space_group": "P4/nmm", "property": "optical response and colour of a metal", "method": {"name": "r²SCAN", "program": "dft", "known_error": "In our tests on 21 metals, its reflectance near 633 nm missed the measured one by 4 percentage points in the median, but by 19 to 28 in copper, TiN and AuAl₂, and in an earlier test by 38 in VN."}, "notes": ["The spectrum is that of independent particles, without local fields or spin–orbit coupling. The free electrons' damping isn't calculated, but taken as 0.1 eV. The transitions between bands are smeared by 0.1 eV, and their lifetimes, which would smooth peaks and dips, are left out.", "A reflectance is a flat surface's at normal incidence, and the colour is that of its mirror reflection in daylight. They and ε are means over polarisations. The film is free-standing and has that mean ε, and the sunlight is AM1.5G. The sphere is far smaller than the wavelength, and a value for a range is a mean over photon energy. The dip is the lowest clear local minimum from 390 to 750 nm, and its place is only rough.", "These are the figures of the magnetic order that is given, and can change much with that order. The plasma energy and colour can be far off if the moments are false.", "The lowest plasmon is taken as the first energy at which ε₁ rises through zero with an ε₂ under 2, or under 5 if that zero is sharp. The strongest peak of energy loss can lie far higher. Over 8 eV ε₁ often grazes zero, so the plasmon can be many eV wide, and another zero could have counted. Its energy hasn't been tested against measurement.", "The remaining notes are on the crystal's structure and ground state.", "r²SCAN puts the magnetic metals Cr, Fe and Co too low in energy beside many of their compounds, so one that has been made can seem unstable, most of all where that element is among its competing phases.", "r²SCAN can give a metal moments that are too large, or that the real one lacks, and can choose the wrong order."], "structure": {"origin_choice": 2, "cell": {"a": 3.474, "c": 6.295}, "sites": [["Fe", "2a", 0.75, 0.25, 0], ["Rh", "2c", 0.25, 0.25, 0.3534], ["Si", "2c", 0.25, 0.25, 0.7246]], "relaxed_in": "r²SCAN", "starting_structure": "a calculated one from the Alexandria database"}, "values": {"unscreened_plasma_energy_of_free_electrons_eV": 2.14, "least_unscreened_plasma_energy_over_polarisations_eV": 1.39, "polarisation_of_plasmon_and_onset": "across c", "lowest_plasmon_eV": 19.78, "interband_onset_eV": null, "reflectance_percent": {"450 nm": 56, "550 nm": 53, "633 nm": 54, "650 nm": 55}, "permittivity_at_633_nm": {"ε1": 4.2, "ε2": 23}, "dip_in_reflectance": {"wavelength_nm": 580, "reflectance_percent": 52}, "interband_ε2": {"0.5 eV": 21, "0.75 eV": 32, "1 eV": 35, "1.25 eV": 29, "1.5 eV": 36, "2 eV": 22, "3 eV": 15, "5 eV": 8.1}, "colour_CIELAB": {"L*": 78, "a*": -1, "b*": -1, "C*": 2}, "sunlight_absorbed_by_an_opaque_piece_percent": 44, "daylight_through_a_10_nm_film_percent": 19, "width_of_hyperbolic_range_eV": 0.0, "absorption_of_a_small_sphere_in_water_um2_per_um3": {"400 to 700 nm": 12, "700 to 1350 nm": 3.3}, "mean_interband_ε2_from_800_to_2500_nm": 31}, "ground_state": {"method": "r²SCAN", "program": "dft", "energy_above_hull_meV_per_atom": 22, "magnetic_order": "antiferromagnetic"}, "notes_on_the_results": {"notes": ["The free electrons' plasma energy is 2.14 eV (2.4 across c and 1.4 along c). The plasmon is given for light polarised across c, where the crystal conducts best. That polarisation's ε₁ first rises through zero at 0.39 eV, but with an ε₂ of 31 that is too damped to count as a plasmon. The lowest zero that is sharp, or has little loss, is the plasmon at 19.78 eV.", "Up to 8 eV, the mean ε₂ of the transitions between bands has local peaks of 34 at 0.9 eV, 36 at 1.5 eV and 9.6 at 6.3 eV. For light polarised across c, the ε₂ of the transitions between bands is already over 1 at 0.3 eV, the lowest energy that is looked at, so no onset is given. A clear window, in which it stays under 1 just above the plasmon, is looked for only where the plasmon lies under 5 eV.", "At 633 nm, by axis, ε is 7.3 + 23i across c and −1.8 + 23i along c. Depending on the polarisation, it reflects 52% across c and 57% along c, a contrast of 5 points.", "The absorption of a small sphere of it in water has no strong, clear peak between 0.5 and 5 eV, but rises to 48 μm² per μm³ by 5 eV. The sphere's plasmon needs ε₁ near −3.5 and a small ε₂.", "From 3.67 eV to 4.76 eV, ε₁ is negative for one polarisation and positive for another, and that is the widest of several such stretches. But to count as hyperbolic it has to be larger in size than ε₂ in both, and no such range is 0.05 eV wide. Within that stretch it comes nearest at 3.86 eV, where ε is −1.8 + 11i across c and 1.1 + 6.9i along c."]}, "run_times": {"this_property": ["r²SCAN single point with independent-particle optics (12 atoms, 576 k-points, 288-point k-mesh for the optics, 164 bands, k·p interpolation between the k-points, spin-polarised): 76 s on 16 vCPUs (AMD EPYC)."]}}